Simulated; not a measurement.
{"formula": "Cd3NpO6", "space_group": "R-3", "property": "orbital make-up of the electronic states", "method": {"name": "r²SCAN+U (U = 1 eV on Np), with Löwdin's projections of the states", "program": "dft", "known_error": "We haven't tested it with a U on an f shell, and without a U another choice of orbitals often changes a share by 10 to 60% of itself, and typically moves a centre by 0.1 eV, or by 0.3 for an early metal's d and 0.7 for a metal's p."}, "notes": ["The DFT code projects the states on free atoms' orbitals, made orthogonal by Löwdin's method, and our own script averages over energy, so counts and shares are approximate.", "A shell's centre is the mean energy of the middle 80% of its filled states, over all its element's atoms, and its marks are the means around their 10% and 90% points. Its count includes its share of the bonds, so a formally empty shell has one too.", "What a shell has below the lowest energy that is counted, as in the 2s bands of N, O and F, is left out, so its count can be short.", "In our tests against measurement (in arXiv:1505.05245 and arXiv:2007.11150), r²SCAN put the d states of Zn and Cd 1.6 to 3.2 eV too high.", "Energies are from the valence-band top, and states are counted down to −12 eV, or −17 for Cd 4d. A shell may have gaps between its marks, so its centre is a mean and needn't be a level. Weight in a distant band can pull a mark far out, and the centre too.", "The U lowers the filled states of the shell that it acts on and raises the empty ones, so these figures depend on its size.", "In reality the 5f states of Np are much changed by spin–orbit coupling and by correlation, which are left out, so their figures are only a rough guide.", "The shares of the highest filled and the lowest empty state are means over any states that are degenerate with them. Those within 0.3 eV can differ, since a flatter band nearby can outweigh that state.", "The rest of the states lies in shells that aren't named, such as most elements' outer s, or in no orbital, as between the atoms. Most metals' empty p shells aren't projected on, so their neighbours' counts and shares take in part of that weight.", "The d shell of Np is wide enough to take in part of the neighbours' states, so its weight in the filled states can be too high.", "The remaining notes are on the crystal's structure and ground state.", "The ground state's moments on neptunium are the spins alone, without the orbital moments that spin–orbit coupling brings. The real moments on neptunium, and their order, may be quite different, or they may vanish.", "With spin–orbit coupling a gap in r²SCAN+U is usually too narrow, so it needn't be nearer the real one than the gap without.", "r²SCAN+U can choose the wrong magnetic order, or give one to a crystal that really has none."], "caution": "The crystal's structure or ground state is in some doubt; see the notes after the results.", "structure": {"cell": {"a": 9.445, "c": 11.164}, "sites": [["Cd", "18f", 0.0406, 0.2689, 0.2091], ["Np", "3a", 0, 0, 0], ["Np", "3b", 0, 0, 0.5], ["O", "18f", 0.0224, 0.1845, 0.8872], ["O", "18f", 0.0242, 0.1969, 0.4005]], "relaxed_in": "r²SCAN+U (U = 1 eV on Np)", "starting_structure": "a calculated one from the Alexandria database"}, "values": {"filled_shells": {"Cd 4d": {"electrons_per_atom": 9.9, "centre_eV": -6.38, "lower_mark_eV": -6.8, "upper_mark_eV": -4.9}, "Np 6d": {"electrons_per_atom": 1.7, "centre_eV": -3.39, "lower_mark_eV": -5.8, "upper_mark_eV": -1.9}, "Np 5f": {"electrons_per_atom": 3.6, "centre_eV": -1.31, "lower_mark_eV": -3.1, "upper_mark_eV": -0.3}, "O 2p": {"electrons_per_atom": 4.9, "centre_eV": -2.01, "lower_mark_eV": -4.7, "upper_mark_eV": -0.3}}, "shares_within_0.3_eV_of_the_valence_band_top_percent": {"O 2p": 77, "Np 5f": 12, "Cd 4d": 6, "the rest": 4}, "shares_within_0.3_eV_of_the_conduction_band_bottom_percent": {"Np 5f": 81, "O 2p": 11, "the rest": 7}, "shares_of_the_highest_filled_state_percent": {"O 2p": 84, "Cd 4d": 7, "Np 5f": 4, "the rest": 5}, "shares_of_the_lowest_empty_state_percent": {"Np 5f": 87, "O 2p": 8, "the rest": 5}}, "ground_state": {"method": "r²SCAN+U", "program": "dft", "energy_above_hull_meV_per_atom": 3, "magnetic_order": "ferrimagnetic", "kind_of_order_is_decided_in_this_method": false}, "notes_on_the_results": {"notes": ["The remaining notes are on the crystal's structure and ground state.", "The magnetic order is undecided, since the lowest states are too close to rank with confidence. Its opposed Np moments are equal, as in an antiferromagnet, and it counts as ferrimagnetic only because no symmetry relates their sites.", "The electrons with a U may settle in several states, and this is the lowest that a search found in this cell."]}, "run_times": {"this_property": ["r²SCAN+U single point with density of states (20 atoms, 4×4×4 k-mesh, 9×9×9 k-mesh for the density of states, spin-polarised): 60 s on 16 vCPUs (Intel Xeon)."]}}